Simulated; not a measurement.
{"formula": "Ru3Al2Sn", "space_group": "P4/mmm", "property": "plasma frequency and Fermi velocity", "method": {"name": "r²SCAN", "program": "The DFT code and BoltzTraP2 26.3.1", "known_error": "In our tests on 28 metals, its plasma frequencies missed the measured ones by 13% in the median and were mostly too high, most of all in the magnets Fe and FeSn, at 1.7 and 2.6 times the measured."}, "notes": ["BoltzTraP2 interpolated the bands from 528 irreducible k-points. The sums over the Fermi surface are at 300 K, without spin–orbit coupling. The plasma frequency is Drude's, unscreened. All electrons are taken to have one mean free path λ, which isn't calculated. Correlations that make electrons heavier are left out."], "structure": {"cell": {"a": 3.063, "c": 9.139}, "sites": [["Ru", "1a", 0, 0, 0], ["Ru", "2g", 0, 0, 0.3225], ["Al", "2h", 0.5, 0.5, 0.1569], ["Sn", "1d", 0.5, 0.5, 0.5]], "relaxed_in": "r²SCAN", "starting_structure": "a calculated one from the Alexandria database"}, "values": {"plasma_frequency_eV": 6.46, "rms_fermi_velocity_1e5_m_per_s": 5.73, "resistivity_times_mean_free_path_1e-16_ohm_m2": 8.43, "lowest_plasma_frequency_eV": 6.02, "highest_plasma_frequency_eV": 6.67, "resistivity_times_mean_free_path_along_best_axis_1e-16_ohm_m2": 8.03, "resistivity_times_mean_free_path_along_worst_axis_1e-16_ohm_m2": 9.37}, "ground_state": {"method": "r²SCAN", "program": "dft", "energy_above_hull_meV_per_atom": 29, "magnetic_order": "none"}, "notes_on_the_results": {"notes": ["The plasma frequency is 6.67 eV in the ab plane and 6.02 along c, with a root mean square of 6.46. On their own k-mesh, these sums have 0.70 states per eV and atom at the Fermi level.", "The resistivity times λ is 8.03 × 10⁻¹⁶ Ω m² in the ab plane and 9.37 along c, with a harmonic mean of 8.43."]}, "run_times": {"this_property": ["r²SCAN single point with band energies, 4 runs (6 atoms, 486 k-points): from 8 s (bands at 98 k-points) to 17 s (bands at 320 k-points) on 4 vCPUs (AMD EPYC), summing to 47 s.", "r²SCAN single point with band energies (6 atoms, 486 k-points, bands at 528 k-points): 7 s on 16 vCPUs (AMD EPYC).", "BoltzTraP2, band interpolation and Boltzmann transport, 3 runs (6 atoms, 7 bands): from 17 s (528 irreducible k-points) to 20 s (216 irreducible k-points) on 4 vCPUs (AMD EPYC), summing to 56 s.", "Together these used 8.7 vCPU-minutes."]}}